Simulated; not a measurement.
{"series": "HfO2 with 2n Al on cation sites and n anion vacancies, in a cell of 32 formula units, with the dopants in quasi-random arrangement 3, stress-free", "what_changes": "the number n", "about": "These values are gathered from the members' own records, and the series may have further members that aren't given here. A pair of members is compared in the methods that have both. The methods disagree on it if two put it in opposite orders, each by more than any stated margin, and it's otherwise too close to tell if one is within that margin. Signs are counted likewise. A percentage is null where the mean size is within the margin. Agreement between methods doesn't show that they're right.", "quantities": [{"quantity": "the monoclinic (P2₁/c) phase's energy over the polar phase's, in meV per formula unit"}, {"quantity": "the tetragonal (P4₂/nmc) phase's energy over the polar phase's, in meV per formula unit"}, {"quantity": "the polar phase's gap, in eV", "methods_and_checks": ["DFT, from structures that the learned potential PET-MAD proposed. Each semilocal functional has its own relaxations, and any other method is a single point on those of r²SCAN+rVV10. The gap counts a defect's level. The nearest checks against measurements follow. The HSE06 gap, against a film of Hf0.5Zr0.5O2: 6% too high on 1 value (mark 10%). This met our marks."], "agreement": {"margin": 0.03, "all methods": {"on_each_pair's_order": {"agree": 3, "disagree": 0}}, "r²SCAN against r²SCAN+rVV10": {"on_each_pair's_order": {"agree": 3, "disagree": 0}, "mean_difference": 0.0433, "mean_absolute_difference_as_percent_of_the_mean_size": 0.9}, "PBEsol against r²SCAN+rVV10": {"on_each_pair's_order": {"agree": 3, "disagree": 0}, "mean_difference": -0.54, "mean_absolute_difference_as_percent_of_the_mean_size": 11.6}, "LDA against r²SCAN+rVV10": {"on_each_pair's_order": {"agree": 3, "disagree": 0}, "mean_difference": -0.563, "mean_absolute_difference_as_percent_of_the_mean_size": 12.1}, "HSE06 against r²SCAN+rVV10": {"on_each_pair's_order": {"agree": 3, "disagree": 0}, "mean_difference": 1.15, "mean_absolute_difference_as_percent_of_the_mean_size": 24.6}}}, {"quantity": "the barrier to uniform reversal by the tetragonal structure, in meV per formula unit"}, {"quantity": "the barrier to uniform reversal across the cation planes, in meV per formula unit"}, {"quantity": "the barrier on the lowest free path found, in meV per formula unit"}, {"quantity": "the polarisation that reverses by the tetragonal structure, in μC/cm²", "methods_and_checks": ["DFT, from structures that the learned potential PET-MAD proposed. Each semilocal functional has its own relaxations, and any other method is a single point on those of r²SCAN+rVV10. The nearest checks against measurements follow, for r²SCAN+rVV10. The polarisation by the tetragonal route, against spontaneous ones inferred from Y-doped HfO2 films: 12% off on 3 values (mark 20%). This met our marks. That polarisation, against √3 times the remanent one of (111) HfO2 films with Ce, Y or Zr: 2.1 times as large on 5 values (mark 20%); the changes are 46% off; 2 of 2 go the right way. This missed our marks. A remanent value counts only the part of a film that is polar and switches."], "agreement": {"margin": 0.3, "all methods": {"on_each_pair's_order": {"agree": 1, "disagree": 0}}, "r²SCAN against r²SCAN+rVV10": {"on_each_pair's_order": {"agree": 1, "disagree": 0}, "mean_difference": -2.05, "mean_absolute_difference_as_percent_of_the_mean_size": 4.2}, "PBEsol against r²SCAN+rVV10": {"on_each_pair's_order": {"agree": 1, "disagree": 0}, "mean_difference": 0.7, "mean_absolute_difference_as_percent_of_the_mean_size": 1.4}, "LDA against r²SCAN+rVV10": {"on_each_pair's_order": {"agree": 1, "disagree": 0}, "mean_difference": 3.3, "mean_absolute_difference_as_percent_of_the_mean_size": 6.7}}}, {"quantity": "the polarisation that reverses across the cation planes, in μC/cm²", "methods_and_checks": ["DFT, from structures that the learned potential PET-MAD proposed. Each semilocal functional has its own relaxations, and any other method is a single point on those of r²SCAN+rVV10. The nearest checks against measurements follow, for r²SCAN+rVV10. The polarisation by the tetragonal route, against spontaneous ones inferred from Y-doped HfO2 films: 12% off on 3 values (mark 20%). This met our marks. That polarisation, against √3 times the remanent one of (111) HfO2 films with Ce, Y or Zr: 2.1 times as large on 5 values (mark 20%); the changes are 46% off; 2 of 2 go the right way. This missed our marks. A remanent value counts only the part of a film that is polar and switches."], "agreement": {"margin": 0.3, "all methods": {"on_each_pair's_order": {"agree": 1, "disagree": 0}}, "r²SCAN against r²SCAN+rVV10": {"on_each_pair's_order": {"agree": 1, "disagree": 0}, "mean_difference": 1.5, "mean_absolute_difference_as_percent_of_the_mean_size": 2.1}, "PBEsol against r²SCAN+rVV10": {"on_each_pair's_order": {"agree": 1, "disagree": 0}, "mean_difference": -0.6, "mean_absolute_difference_as_percent_of_the_mean_size": 0.8}, "LDA against r²SCAN+rVV10": {"on_each_pair's_order": {"agree": 1, "disagree": 0}, "mean_difference": -1.15, "mean_absolute_difference_as_percent_of_the_mean_size": 1.6}}}]}